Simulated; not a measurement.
{"formula": "ZrIr", "space_group": "Pm-3m", "property": "relaxed structure and ground state", "method": {"name": "PBEsol", "program": "VASP 6.6.1", "in_general": "The crystal is relaxed with density functional theory in VASP, a plane-wave PAW code, using PBEsol, a GGA functional, with spin. DFT starts from a learned potential's guess (PET-MAD or PET-OMat) where that lies near the starting structure, and from the starting structure too where the guess goes far. A few collinear magnetic orders are tried wherever a moment survives, and the relaxation keeps the starting symmetry unless such an order lowers it. All this is at 0 K, for perfectly ordered crystals, without zero-point energy, spin–orbit coupling, a Hubbard U or long-range dispersion forces. VASP gives the energies, forces and stresses, and our own optimiser moves the atoms and the cell, with the stress corrected for the finite cutoff."}, "structure": {"cell": {"a": 3.268}, "sites": [["Zr", "1a", 0, 0, 0], ["Ir", "1b", 0.5, 0.5, 0.5]], "relaxed_in": "PBEsol", "starting_structure": "a calculated one from the Materials Project", "before_relaxation": {"space_group": "Pm-3m", "cell": {"a": 3.317}, "sites": [["Zr", "1a", 0, 0, 0], ["Ir", "1b", 0.5, 0.5, 0.5]]}}, "values": {"volume_Å3_per_atom": 17.45, "density_g_per_cm3": 13.49, "formation_energy_eV_per_atom": -0.766, "band_gap_eV": 0.0, "magnetic_order": "none"}, "notes_on_the_results": {"notes": ["Relaxed ZrIr: space group Pm-3m, 2 atoms in the primitive cell, 17.45 Å³ per atom, 13.49 g/cm³", "Neighbours: Zr has 8 Ir at 2.83 Å and 6 Zr at 3.27 Å. Ir has 8 Zr at 2.83 Å and 6 Ir at 3.27 Å.", "Formation energy: −0.766 eV per atom, from hcp Zr (space group P6_3/mmc) and fcc Ir (space group Fm-3m).", "Magnetism: no moments. No lower state came from starting with parallel or opposed spins.", "Band gap (PBEsol): none, so it is a metal. The density of states at the Fermi level, averaged over about 0.1 eV, is 0.89 per eV per atom."]}, "run_times": {"this_calculation": ["The learned potential PET-MAD, first guess at the structure, which DFT may not use (2 atoms): 11 s on 4 vCPUs (Intel Xeon).", "VASP, PBEsol single point, 7 runs (light settings): from 9 s (2 atoms, 1,024 k-points) to 31 s (4 atoms, 512 k-points, spin-polarised) on 16 vCPUs, summing to 2.4 min.", "The learned potential PET-OMat, finite-difference Hessian to precondition DFT's relaxation, 2 runs (2 atoms): 10 to 11 s each on 4 vCPUs (AMD EPYC).", "VASP, PBEsol relaxation, 2 runs (2 atoms, 3 steps): 18 s (1,372 k-points) and 33 s (3,456 k-points) on 16 vCPUs (AMD EPYC).", "VASP, PBEsol single point with band energies (2 atoms, 1,372 k-points, bands at 140 k-points): 11 s on 16 vCPUs (Intel Xeon).", "Together these used 57 vCPU-minutes."]}}